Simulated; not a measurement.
{"series": "Knocking atoms off bare Cu(111), then modified (added N: 4 in the cell, or 6.1 per nm²), along the normal", "what_changes": "the kicked atoms", "about": "These values are gathered from the members' own records, and the series may have further members that aren't given here. A pair of members is compared in the methods that have both. The methods disagree on it if two put it in opposite orders, each by more than any stated margin, and it's otherwise too close to tell if one is within that margin. Signs are counted likewise. A percentage is null where the mean size is within the margin. Agreement between methods doesn't show that they're right.", "quantities": [{"quantity": "the least kick that takes it off, in eV", "methods_and_checks": ["Molecular dynamics in r²SCAN in VASP, on few k-points, with each threshold found to within 3%. Where surfaces are compared, each has one site, chosen for its few bonds to the host, and beside a foreign atom if any is. It needn't be the easiest site. A group's atoms all get the same velocity, and the threshold for a recoil of just one of them could be quite different. A sample was searched again in other functionals. Three thresholds in r²SCAN were checked against electron-beam damage. A threshold's largest part is the energy to free an atom, which was checked by 24 elements' cohesive energies, without zero-point or spin–orbit terms. In r²SCAN those are a mean of 0.36 eV (6%) off, and the differences between elements 0.51 eV (25%), of which 94% have the right sign. The three thresholds meet the marks that were set beforehand, but those differences miss theirs, of 20%, so a comparison between elemental solids is rough."], "members": [{"member": "CuN from atom 57, with 9 bonds to Cu and N", "note": "Cu leaves.", "r²SCAN": 8.23}, {"member": "N from atom 61, with 4 bonds to Cu", "r²SCAN": 6.02}]}, {"quantity": "the frozen removal energy, in eV", "methods_and_checks": ["In VASP, on few k-points. The energy to take the kicked atoms far away with every atom frozen, theirs and the slab's, as single points on the r²SCAN structure. The slab and the free atoms are each neutral, and each the lowest that a few starting spins led to. The other methods start from r²SCAN's electronic states, and only rVV10 has long-range dispersion. Nothing relaxes, so it's more than a desorption energy. It can't be measured."], "members": [{"member": "CuN from atom 57, with 9 bonds to Cu and N", "r²SCAN": 7.35, "r²SCAN+rVV10": 7.68, "PBEsol": 7.8, "RPBE": 5.66}, {"member": "N from atom 61, with 4 bonds to Cu", "r²SCAN": 5.35, "r²SCAN+rVV10": 5.47, "PBEsol": 6.11, "RPBE": 4.83}], "agreement": {"margin": 0.1, "all methods": {"on_each_member's_sign": {"agree": 2, "disagree": 0}, "on_each_pair's_order": {"agree": 1, "disagree": 0}}, "r²SCAN+rVV10 against r²SCAN": {"on_each_member's_sign": {"agree": 2, "disagree": 0}, "on_each_pair's_order": {"agree": 1, "disagree": 0}, "mean_difference": 0.225, "mean_absolute_difference_as_percent_of_the_mean_size": 3.5, "mean_absolute_difference_in_changes_between_members_as_percent_of_their_mean_size": 10.5}, "PBEsol against r²SCAN": {"on_each_member's_sign": {"agree": 2, "disagree": 0}, "on_each_pair's_order": {"agree": 1, "disagree": 0}, "mean_difference": 0.605, "mean_absolute_difference_as_percent_of_the_mean_size": 9.5, "mean_absolute_difference_in_changes_between_members_as_percent_of_their_mean_size": 15.5}, "RPBE against r²SCAN": {"on_each_member's_sign": {"agree": 2, "disagree": 0}, "on_each_pair's_order": {"agree": 1, "disagree": 0}, "mean_difference": -1.1, "mean_absolute_difference_as_percent_of_the_mean_size": 17.4, "mean_absolute_difference_in_changes_between_members_as_percent_of_their_mean_size": 58.5}}}]}